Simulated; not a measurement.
{"formula": "YPtAuGa2", "space_group": "P4/nmm", "property": "orbital make-up of the electronic states", "method": {"name": "r²SCAN, with Löwdin's projections of the states", "program": "our DFT code", "known_error": "In our tests on 61 crystals, our DFT code and VASP agreed within 0.05 eV on a centre and 1 point on a share nine times in ten, but another choice of orbitals often changes a share by 10 to 60% of itself, and typically moves a centre by 0.1 eV, or by 0.3 for an early metal's d and 0.7 for a metal's p."}, "notes": ["Our DFT code projects the states on free atoms' orbitals, made orthogonal by Löwdin's method, and our own script averages over energy, so counts and shares are approximate.", "A shell's centre is the mean energy of the middle 80% of its filled states, over all its element's atoms, and its marks are the means around their 10% and 90% points. Its count includes its share of the bonds, so a formally empty shell has one too.", "Energies are from the Fermi level, and states are counted down to −12 eV, or −17 for Y 4d, Ga 4s and Ga 4p. A shell may have gaps between its marks, so its centre is a mean and needn't be a level. Weight in a distant band can pull a mark far out, and the centre too.", "Densities of states are of both spins, and are converged to about 5%, except beside narrow peaks and in dips. Those at the Fermi level are averaged over about 0.1 eV, so beside a steep edge they take in its tail.", "The rest of the states lies in shells that aren't named, such as most elements' outer s, or in no orbital, as between the atoms. Most metals' empty p shells aren't projected on, so their neighbours' counts and shares take in part of that weight.", "The d shell of Y is wide enough to take in part of the neighbours' states, so its weight in the filled states and at the Fermi level can be too high.", "These states are calculated without spin–orbit coupling, which would split Au 5d and Pt 5d."], "values": {"filled_shells": {"Y 4d": {"electrons_per_atom": 1.9, "centre_eV": -2.49, "lower_mark_eV": -7.0, "upper_mark_eV": -0.2}, "Pt 5d": {"electrons_per_atom": 8.9, "centre_eV": -3.79, "lower_mark_eV": -5.4, "upper_mark_eV": -2.2}, "Au 5d": {"electrons_per_atom": 9.6, "centre_eV": -5.09, "lower_mark_eV": -6.5, "upper_mark_eV": -3.5}, "Ga 4s": {"electrons_per_atom": 1.2, "centre_eV": -7.0, "lower_mark_eV": -9.5, "upper_mark_eV": -1.8}, "Ga 4p": {"electrons_per_atom": 2.4, "centre_eV": -3.41, "lower_mark_eV": -7.2, "upper_mark_eV": -0.4}}, "states_at_the_fermi_level_per_eV_per_atom": 0.45, "mean_states_per_eV_per_atom_in_ranges_from_the_fermi_level": {"−1.5 to 0 eV": 0.49, "−0.3 to 0 eV": 0.49, "0 to 0.3 eV": 0.41, "0 to 1.5 eV": 0.35}, "shares_at_the_fermi_level_percent": {"Ga 4p": 39, "Y 4d": 35, "Pt 5d": 11, "Au 5d": 5, "Ga 4s": 3, "the rest": 8}, "states_at_the_fermi_level_per_eV_per_atom_of_its_element": {"Y 4d": 0.79, "Pt 5d": 0.24, "Au 5d": 0.11, "Ga 4s": 0.033, "Ga 4p": 0.44}}, "structure": {"origin_choice": 2, "cell": {"a": 4.26, "c": 10.482}, "sites": [["Y", "2c", 0.25, 0.25, 0.2614], ["Pt", "2c", 0.25, 0.25, 0.6293], ["Au", "2a", 0.75, 0.25, 0], ["Ga", "2b", 0.75, 0.25, 0.5], ["Ga", "2c", 0.25, 0.25, 0.8591]], "relaxed_in": "r²SCAN", "starting_structure": "a calculated one from the Open Quantum Materials Database"}, "ground_state": {"method": "r²SCAN", "program": "our DFT code", "energy_above_hull_meV_per_atom": 11, "magnetic_order": "none"}, "notes_on_the_results": {"notes": ["Within 1.5 eV of the Fermi level the density of states, per eV and atom and averaged over about 0.1 eV, is highest (0.58) at −0.40 eV. Within 1.5 eV of the Fermi level it is lowest (0.29) at +1.10 eV."]}, "run_times": {"this_property": ["Our DFT code, r²SCAN single point with density of states (10 atoms, 256 k-points, 1,792-point k-mesh for the density of states): 21 s on 16 vCPUs (AMD EPYC)."]}}